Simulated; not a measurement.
{"formula": "SrAgGe2", "space_group": "Pnma", "property": "orbital make-up of the electronic states", "method": {"name": "r²SCAN, with Löwdin's projections of the states", "program": "our DFT code", "known_error": "In our tests on 61 crystals, our DFT code and VASP agreed within 0.05 eV on a centre and 1 point on a share nine times in ten, but another choice of orbitals often changes a share by 10 to 60% of itself, and typically moves a centre by 0.1 eV, or by 0.3 for an early metal's d and 0.7 for a metal's p."}, "notes": ["Our DFT code projects the states on free atoms' orbitals, made orthogonal by Löwdin's method, and our own script averages over energy, so counts and shares are approximate.", "A shell's centre is the mean energy of the middle 80% of its filled states, over all its element's atoms, and its marks are the means around their 10% and 90% points. Its count includes its share of the bonds, so a formally empty shell has one too.", "Energies are from the Fermi level, and states are counted down to −12 eV, or −17 for Ge 4s and Ge 4p. A shell may have gaps between its marks, so its centre is a mean and needn't be a level. Weight in a distant band can pull a mark far out, and the centre too.", "Densities of states are of both spins, and are converged to about 5%, except beside narrow peaks and in dips. Those at the Fermi level are averaged over about 0.1 eV, so beside a steep edge they take in its tail.", "The rest of the states lies in shells that aren't named, such as most elements' outer s, or in no orbital, as between the atoms. Most metals' empty p shells aren't projected on, so their neighbours' counts and shares take in part of that weight.", "The empty d shell of Sr is projected on for the shares, and not for the counts.", "The d shell of Sr is wide enough to take in part of the neighbours' states, so its weight at the Fermi level can be too high."], "values": {"filled_shells": {"Ag 4d": {"electrons_per_atom": 9.8, "centre_eV": -5.09, "lower_mark_eV": -5.7, "upper_mark_eV": -4.0}, "Ge 4s": {"electrons_per_atom": 1.5, "centre_eV": -8.63, "lower_mark_eV": -11.1, "upper_mark_eV": -3.4}, "Ge 4p": {"electrons_per_atom": 3.3, "centre_eV": -2.87, "lower_mark_eV": -7.0, "upper_mark_eV": -0.7}}, "states_at_the_fermi_level_per_eV_per_atom": 0.26, "mean_states_per_eV_per_atom_in_ranges_from_the_fermi_level": {"−1.5 to 0 eV": 0.38, "−0.3 to 0 eV": 0.28, "0 to 0.3 eV": 0.24, "0 to 1.5 eV": 0.24}, "shares_at_the_fermi_level_percent": {"Ge 4p": 58, "Sr 4d": 26, "Ag 4d": 6, "Ge 4s": 3, "the rest": 6}, "states_at_the_fermi_level_per_eV_per_atom_of_its_element": {"Sr 4d": 0.27, "Ag 4d": 0.066, "Ge 4s": 0.017, "Ge 4p": 0.3}}, "structure": {"cell": {"a": 7.185, "b": 4.485, "c": 11.454}, "sites": [["Sr", "4c", 0.1422, 0.25, 0.1388], ["Ag", "4c", 0.142, 0.25, 0.4336], ["Ge", "4c", 0.0335, 0.25, 0.6573], ["Ge", "4c", 0.1822, 0.25, 0.855]], "relaxed_in": "r²SCAN", "starting_structure": "a calculated one from the Alexandria database"}, "ground_state": {"method": "r²SCAN", "program": "our DFT code", "energy_above_hull_meV_per_atom": 20, "magnetic_order": "none"}, "notes_on_the_results": {"notes": ["Within 1.5 eV of the Fermi level the density of states, per eV and atom and averaged over about 0.1 eV, is highest (0.61) at −1.10 eV. It stays above half of that from −2.98 to −0.48 eV, which reaches beyond those 1.5 eV. Within 1.5 eV of the Fermi level it is lowest (0.15) at +0.75 eV."]}, "run_times": {"this_property": ["Our DFT code, r²SCAN single point with density of states, 2 runs (16 atoms, 120 k-points, 810-point k-mesh for the density of states): 51 to 57 s each on 16 vCPUs (AMD EPYC).", "Of these, the runs added for the analysis of the shells (methods run: r²SCAN) used 14 vCPU-minutes.", "Of these, the runs added for the analysis of the Fermi level (methods run: r²SCAN) used 15 vCPU-minutes.", "A calculation may also rest on runs that weren't added for it."]}}